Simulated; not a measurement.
{"formula": "GdScSi", "space_group": "I4/mmm", "property": "Mössbauer parameters", "of": {"nucleus": "155Gd"}, "method": {"name": "r²SCAN", "program": "dft", "known_error": "In our tests its isomer shifts missed 17 measured ones by 0.02 mm/s on average, of a range of 0.7."}, "notes": ["The parameters are for atoms at rest. Velocities are for the γ ray of 86.5 keV. The coupling is eQVzz, for the ground level's tabulated quadrupole moment Q of +1270 mb (Stone, IAEA, INDC(NDS)-0833, 2021).", "The isomer shift is against a source in SmPd₃, from the density at the nucleus by a straight line that is fitted to the measured shifts of 17 sites. Thirteen of those sites are in closely related silicides, and none is in an oxide. In our tests on three metals, Vzz was 0.4 to 1.6 times the measured one.", "Spin–orbit coupling is left out, which can move the gradients at and beside Gd. In our tests it moved some heavy elements' by next to nothing, and Bi's in Bi₂Se₃ by over half.", "The gradients are those of the magnetic state, whose order, uneven filling of the orbitals or slight distortion can give a site a gradient or an asymmetry that the structure's symmetry forbids.", "The remaining notes are on the crystal's structure and ground state.", "r²SCAN can choose the wrong magnetic order in a metal."], "structure": {"cell": {"a": 4.225, "c": 15.597}, "sites": [["Gd", "4e", 0, 0, 0.1784], ["Sc", "4c", 0, 0.5, 0], ["Si", "4e", 0, 0, 0.3759]], "relaxed_in": "r²SCAN", "starting_structure": "a calculated one from the Materials Project"}, "values": {"sites": {"Gd": {"isomer_shift_mm_per_s": 0.43, "quadrupole_coupling_mm_per_s": -1.91, "Vzz_1e21_V_per_m2": -4.34, "asymmetry": 0, "Vzz_axis": "along c (towards a neighbouring Si)"}}}, "ground_state": {"method": "r²SCAN", "program": "dft", "energy_above_hull_meV_per_atom": 0, "magnetic_order": "ferromagnetic"}, "notes_on_the_results": {"notes": ["No hyperfine field is given, since in our tests at Eu and Gd its contact part was 3 to 8 times the whole measured field."]}, "run_times": {"this_property": ["r²SCAN single point with electric field gradients, 2 runs (6 atoms, spin-polarised): 22 s (1,600 k-points) and 33 s (3,087 k-points) on 16 vCPUs (AMD EPYC)."]}}